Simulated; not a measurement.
{"property": "XPS core-level shifts at a defect", "host": "rhombohedral LaAlO₃", "formula": "LaAlO3", "space_group": "R-3c", "defect": "Sb on a site of Al", "symbol": "Sb_Al(0)", "charge": 0, "series": ["Core-level shifts of Sb in rhombohedral LaAlO₃", "Core-level shifts of the host's atoms around a guest on a site of Al in rhombohedral LaAlO₃"], "method": "Every value is calculated by DFT, and not measured, in the plane-wave PAW program VASP 6.6.1. The cell has 160 sites, on a lattice from r²SCAN in our DFT code, with one mean-value k-point, a cutoff of 410 eV and the PAW files Al_GW, La, O and Sb_d_GW. The start is the lowest state of this charge in an earlier search of many sites, shapes and spins, in r²SCAN and HSE06. Its relaxation is in the meta-GGA r²SCAN, as a closed shell. That state's bonds, charges and core levels are used to choose at most three atoms, within 5.5 Å of the defect. On that structure, r²SCAN, the screened hybrid HSE06 and the GGA PBEsol give each one's binding energy as the difference of two total energies (ΔSCF), without and with a whole core hole. Its electron leaves the cell, the valence electrons relax, and the atoms and the other core electrons are held. The hole has no spin, and there is no spin–orbit coupling. Such an energy holds a constant of the PAW file, so only its shift is given, from a reference in the same supercell. Our own code aligns each cell with the perfect one by its far atoms' core levels, and takes out the potential of a charged defect's images, as Kumagai and Oba's point charges (Phys. Rev. B 89, 195205) in the crystal's calculated static permittivity. Bader charges are from critic2, with the smooth valence density summed in the whole density's basins, so they can differ from all-electron ones. The warm-ups start from neutral atoms' density, which in a charged cell draws a harmless warning from VASP's mixer (BRMIX).", "definitions": "A positive shift is to a higher binding energy. It's that between two peaks of one sample, with one Fermi level, in the limit of few defects. A defect that moves the Fermi level also moves all the peaks together, which isn't counted. A charged defect's own potential is counted, with no screening by free carriers or by a nearby defect of the other sign. The initial-state part is from the Kohn–Sham core level in the ground state, and the screening part is the rest, which is negative where the electrons screen the hole better than at the reference. The final state is the one that an SCF with a closed shell reached, and there are no satellites, widths or intensities. Few atoms lie beside a dilute defect, so a shift doesn't show that its peak could be seen. A small v is a vacancy.", "lab_check": "This method missed its lab check, whose mark was a mean miss of 25%. On 36 shifts of a host's atom with one or two known bonds changed, r²SCAN's mean miss was 0.63 eV, or 56% of the measured shifts' mean size (59% in HSE06 and 52% in PBEsol). Of the 34 that were measured at 0.3 eV or more, it gave 33 the right sign and 1 almost no shift, but it gave the smaller shift of Si–H in silicon the wrong sign. All are lines of O, C, Si, Ge or As, so no metal's line was checked, and none was measured at a lone defect in a bulk crystal. They are of the same bond at a surface, at an interface or in a film, where its strain, screening and charge differ. Our shift was too large in 13 of the 14 where our defect was charged (mostly O–H), and too small in 15 of the 22 where it was neutral. On 6 shifts between two forms of a guest, mostly in heavily doped or implanted samples, r²SCAN's mean miss was 2.55 eV (89%), with every sign right. Most of that miss is from two shifts in SiO₂ between forms of opposite charge, which it made about 2.5 times too large.", "known_error": "In our tests in r²SCAN, a cell about twice as large moved 35 shifts at 16 charged defects by a mean 0.02 eV (1.5% of their mean size) and at most 0.08, and 12 shifts at 6 neutral ones by a mean 0.04 eV (6%) and at most 0.15, at a deep defect in silicon. A cutoff of 600 eV with harder PAW files for the light elements moved 20 shifts by a mean 0.01 eV (0.7%). Like atoms' core levels in the perfect cells differ by up to 0.04 eV, and mostly by under 0.01, so a shift of under 0.1 eV means little. Searching 47 defects again, with three times the random moves, found a state that was over 0.1 eV lower at 5 of their 154 stable charges (3%), all in oxides.", "lines": [{"line": "Sb 3d", "atom": "Sb1", "which": "the defect's own Sb", "neighbours_in_r²SCAN": "6 O at 2.08 to 2.18 Å", "Bader_charge_in_r²SCAN_e": 2.04, "against": "the line of Sb_Al(+2) in the same crystal", "shift_eV": {"r²SCAN": -1.9, "HSE06": -1.88, "PBEsol": -1.75}, "agreement_between_methods": "The three methods agree on the sign. They span 0.15 eV, or 8% of their mean size.", "parts_in_r²SCAN_eV": {"initial_state": -1.73, "screening": -0.17}, "alignment_and_images_included_in_r²SCAN_eV": -0.26, "reference_sites_in_r²SCAN": [{"neighbours": "6 O at 1.95 Å", "Bader_charge_e": 3.08}]}, {"line": "O 1s", "atom": "O7", "which": "the O whose bonds the defect changes most, or one of several such, which is on or near a site of its own, 2.2 Å from the nearest part of the defect", "neighbours_in_r²SCAN": "1 Al at 1.80 Å, 1 Sb at 2.18 Å and 4 La at 2.37 to 3.22 Å", "Bader_charge_in_r²SCAN_e": -1.46, "against": "the line of O in the perfect crystal", "shift_eV": {"r²SCAN": -0.72, "HSE06": -0.75, "PBEsol": -0.66}, "agreement_between_methods": "The three methods agree on the sign. They span 0.09 eV, or 13% of their mean size.", "parts_in_r²SCAN_eV": {"initial_state": -0.35, "screening": -0.37}, "alignment_and_images_included_in_r²SCAN_eV": 0.06, "reference_sites_in_r²SCAN": [{"neighbours": "2 Al at 1.90 Å and 4 La at 2.52 to 2.85 Å", "Bader_charge_e": -1.55}]}, {"line": "O 1s", "atom": "O3", "which": "of the O at and around the defect, the one with the largest initial-state shift, which is on or near a site of its own, 2.1 Å from the nearest part of the defect", "neighbours_in_r²SCAN": "1 Al at 1.88 Å, 1 Sb at 2.08 Å and 4 La at 2.50 to 3.02 Å", "Bader_charge_in_r²SCAN_e": -1.46, "against": "the line of O in the perfect crystal", "shift_eV": {"r²SCAN": 0.08, "HSE06": 0.08, "PBEsol": 0.03}, "agreement_between_methods": "The three methods agree that it's within 0.1 eV of zero. They span 0.05 eV.", "parts_in_r²SCAN_eV": {"initial_state": 0.36, "screening": -0.28}, "alignment_and_images_included_in_r²SCAN_eV": 0.06, "reference_sites_in_r²SCAN": [{"neighbours": "2 Al at 1.90 Å and 4 La at 2.52 to 2.85 Å", "Bader_charge_e": -1.55}]}], "structure_in_r²SCAN": {"shape": "One Sb lies on a 6-fold site of Al, with 6 O at 2.08 to 2.18 Å.", "largest_force_eV_per_Å": 0.03, "triplet_above_the_closed_shell_at_this_structure_and_k_point_eV": 2.36, "nearest_and_most_shifted_atoms": {"columns": "atom, x, y and z (Å from the defect's middle), Bader charge (e), and initial-state shift (eV; Al 2p, La 3d, O 1s and Sb 3d) from its own site in the perfect crystal, or for one of the defect's own atoms from its reference", "rows": ["Sb1 0.000 0.000 0.000 +2.04 -1.73", "O2 1.230 1.013 -1.338 -1.46 +0.36", "O3 -1.493 0.558 -1.338 -1.46 +0.36", "O4 0.264 -1.572 -1.338 -1.46 +0.36", "O5 1.943 -0.653 0.724 -1.46 -0.34", "O6 -1.535 -1.361 0.724 -1.46 -0.34", "O7 -0.407 2.012 0.722 -1.46 -0.35", "La8 0.001 -0.001 3.203 +2.08 -0.10", "La9 -2.789 1.586 0.911 +2.14 -0.09", "La10 2.769 1.624 0.911 +2.14 -0.08", "La11 0.024 -3.210 0.911 +2.14 -0.09", "La12 -2.757 -1.603 -1.301 +2.14 -0.38", "La13 -0.009 3.189 -1.301 +2.14 -0.38", "La14 2.767 -1.587 -1.301 +2.14 -0.38", "La15 0.001 0.000 -3.469 +2.15 +0.02", "Al16 -2.767 -1.629 2.006 +2.51 -0.25"]}, "references": {"Sb_Al(+2)": "One Sb lies on a 6-fold site of Al, with 6 O at 1.95 Å."}, "primitive_cell_Å": ["-2.6844 1.5498 4.3704", "-2.6844 -1.5498 -4.3704", "0.0000 -3.0997 4.3704"], "supercell_matrix": [[-1, 1, -1], [-1, 1, 3], [3, 1, -1]], "nearest_image_Å": 13.1}, "run_times": ["r²SCAN relaxation in VASP, with core levels and a triplet's single point, 2 runs (160 atoms): 2,362 to 2,373 s each on 16 vCPUs (AMD EPYC).", "r²SCAN relaxation of the perfect cell in VASP, with core levels (160 atoms): 335 s on 16 vCPUs (Intel Xeon).", "r²SCAN single point in VASP, and its Bader charges in critic2, 3 runs (160 atoms): 338 to 828 s each on 16 vCPUs (AMD EPYC, Intel Xeon).", "r²SCAN single points without a core hole and with each, in VASP, from a semilocal warm-up, 3 runs (160 atoms): 681 to 2,729 s each on 16 vCPUs (AMD EPYC, Intel Xeon).", "HSE06 single point without a core hole, in VASP, from a semilocal warm-up, 3 runs (160 atoms): 1,939 to 2,678 s each on 16 vCPUs (AMD EPYC, Intel Xeon).", "HSE06 single point with a core hole, in VASP, from a semilocal warm-up, 5 runs (160 atoms): 1,308 to 3,254 s each on 16 vCPUs (AMD EPYC, Intel Xeon).", "PBEsol single points without a core hole and with each, in VASP, from a semilocal warm-up, 3 runs (160 atoms): 439 to 1,186 s each on 16 vCPUs (AMD EPYC, Intel Xeon).", "PBEsol single point without a core hole, in VASP, from a semilocal warm-up (160 atoms): 353 s on 16 vCPUs (AMD EPYC)."]}